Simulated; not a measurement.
{"formula": "Zr6CoSi2", "space_group": "P-62m", "property": "electric field gradients and quadrupole couplings", "method": {"name": "r²SCAN", "program": "dft", "known_error": "In our tests on 74 crystals, 83 quadrupole couplings of various elements lay typically 10% from the measured ones, and within 25% four times in five, though small ones can be far off."}, "notes": ["The gradients are for atoms at rest. Vzz is the tensor's principal value of largest size. A coupling is the size of eQVzz/h, for the isotope's tabulated quadrupole moment Q (Stone, IAEA, INDC(NDS)-0833, 2021). A site's number counts its element's sites in the structure's order.", "The remaining notes are on the crystal's structure and ground state.", "r²SCAN puts the magnetic metals Cr, Fe and Co too low in energy beside many of their compounds, so one that has been made can seem unstable, most of all where that element is among its competing phases."], "caution": "Some of these results are doubtful; see the notes after them.", "structure": {"cell": {"a": 7.535, "c": 3.512}, "sites": [["Zr", "3f", 0.413, 0, 0], ["Zr", "3g", 0.7501, 0, 0.5], ["Co", "1a", 0, 0, 0], ["Si", "2d", "1/3", "2/3", 0.5]], "relaxed_in": "r²SCAN", "starting_structure": "a calculated one from the Alexandria database"}, "values": {"sites": {"Zr1": {"Vzz_1e21_V_per_m2": -4.27, "asymmetry": 0.18, "isotope": "91Zr", "quadrupole_coupling_size_MHz": 18.2, "highest_NQR_line_MHz": 5.42}, "Zr2": {"Vzz_1e21_V_per_m2": 0.74, "asymmetry": 0.59, "isotope": "91Zr", "quadrupole_coupling_size_MHz": 3.14, "highest_NQR_line_MHz": 0.89}, "Co": {"Vzz_1e21_V_per_m2": 8.92, "asymmetry": 0.0, "Vzz_axis": "along c", "isotope": "59Co", "quadrupole_coupling_size_MHz": 90.5, "highest_NQR_line_MHz": 19.4}, "Si": {"Vzz_1e21_V_per_m2": 2.45, "asymmetry": 0.0}}}, "ground_state": {"method": "r²SCAN", "program": "dft", "energy_above_hull_meV_per_atom": 75, "magnetic_order": "none"}, "notes_on_the_results": {"notes": ["By Löwdin's projections, Co's d orbitals hold 7.89 electrons, and dxy + dx²−y² − (dxz + dyz)/2 − dz² is +0.06, with z along the axis of Vzz. These counts move charge from anions to cations, so they compare only between sites with like neighbours, and to about 0.03 electron. A positive imbalance makes Vzz more positive, but uneven p orbitals, which aren't counted, often outweigh it.", "At Zr1, Zr2 and Si, a coarser mesh of k-points may change the gradient by up to a quarter, or by 0.04 × 10²¹ V/m² where it is small."]}, "run_times": {"this_property": ["r²SCAN single point with electric field gradients (9 atoms, 2,783 k-points): 26 s on 16 vCPUs (Intel Xeon).", "r²SCAN single point with electric field gradients (9 atoms, 1,458 k-points): 49 s on 4 vCPUs (AMD EPYC).", "r²SCAN single point (9 atoms, 686 k-points): 36 s on 4 vCPUs (AMD EPYC).", "Together these used 13 vCPU-minutes."]}}